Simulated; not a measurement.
{"formula": "Tl4SrBr6", "space_group": "R-3c", "property": "relaxed structure and formation energy", "method": {"name": "r²SCAN+rVV10", "program": "our DFT code"}, "notes": ["A learned potential took the relaxation's first steps, and DFT finished it. No distortion of lower symmetry was looked for, except any that an order of spins or orbitals brings, so the crystal may be unstable against one.", "The values with spin–orbit coupling rest on a further run, with no atom moved. All the others leave it out. In our tests on six compounds, our DFT code and VASP differed by 0.01 eV per atom on average in the coupling's effect on the formation energy.", "The hull is built from a list of measured and predicted phases of these elements, in the same method. Most of those were relaxed by a learned potential and then loosely by DFT, which in a few left the potential's cell as it was.", "Without spin–orbit coupling, which lowers free atoms of Tl, Pb, Bi and Po, the cohesive energy is too high.", "A label such as Tl1 counts that element's sites, in the structure's order.", "Our list of phases has no other structure of this formula, so none was compared.", "Without spin–orbit coupling, the gap in r²SCAN+rVV10 of a halide of Tl or Pb is typically about 10% too narrow.", "With spin–orbit coupling a gap in r²SCAN+rVV10 is usually too narrow, so it needn't be nearer the real one than the gap without."], "values": {"formation_energy_eV_per_atom": -1.314, "energy_above_hull_meV_per_atom": 47, "cohesive_energy_eV_per_atom": 3.15, "band_gap_eV": 3.41, "gap_is_direct": false, "least_direct_gap_eV": 3.58, "density_g_per_cm3": 6.03, "volume_Å3_per_atom": 34.64, "magnetic_order": "none", "formation_energy_with_spin_orbit_eV_per_atom": -1.248, "band_gap_with_spin_orbit_eV": 3.06, "least_direct_gap_with_spin_orbit_eV": 3.26, "dimensions_of_bonding": 3, "is_polar": false, "nearest_neighbours_Å": {"Sr–Br": 2.99, "Tl–Br": 3.3}, "neighbours": {"Tl1": "6 Br at 3.30 Å [distorted TlBr₆ trigonal prism]", "Tl2": "8 Br (2 at 3.36, 4 at 3.46 and 2 at 3.63 Å)", "Sr": "6 Br at 2.99 Å [SrBr₆ octahedron]", "Br": "1 Sr at 2.99 Å and 5 Tl at 3.30 to 3.63 Å"}, "shortest_distances_of_other_pairs_Å": {"Tl–Sr": 3.97}, "lowest_mixture_of_other_formulas": [{"formula": "TlBr", "space_group": "Pm-3m", "share_of_atoms": 0.636, "formation_energy_eV_per_atom": -0.954, "structure_is_from": "the Materials Project"}, {"formula": "TlSr2Br5", "space_group": "P2_1/c", "share_of_atoms": 0.364, "formation_energy_eV_per_atom": -2.073, "structure_is_from": "the Materials Project"}], "energy_above_that_mixture_meV_per_atom": 47}, "structure": {"cell": {"a": 12.897, "c": 15.873}, "sites": [["Tl", "6a", 0, 0, 0.25], ["Tl", "18e", 0.3795, 0, 0.25], ["Sr", "6b", 0, 0, 0], ["Br", "36f", 0.0352, 0.2041, 0.3904]], "relaxed_in": "r²SCAN+rVV10", "before_relaxation": {"source": "a calculated one from the Alexandria database", "space_group": "R-3c", "cell": {"a": 13.315, "c": 16.194}, "sites": [["Tl", "6a", 0, 0, 0.25], ["Tl", "18e", 0.367, 0, 0.25], ["Sr", "6b", 0, 0, 0], ["Br", "36f", 0.0359, 0.2008, 0.3916]]}}, "notes_on_the_results": {"notes": ["Through its 6 Br, Tl1 shares faces with 2 Sr, edges with 9 Tl, and corners with 6 Tl (Tl–Br–Tl 160°). Through its 8 Br, Tl2 shares faces with 4 Tl and 2 Sr, edges with 7 Tl, and corners with 6 Tl and 2 Sr. Through its 6 Br, Sr shares faces with 8 Tl, and corners with 6 Tl.", "The formation energy is relative to hcp Tl, fcc Sr (ferromagnetic in r²SCAN+rVV10, unlike the real metal; the moments lower that metal by about 8 meV per Sr atom) and solid Br₂.", "No moments survive from a start with parallel spins.", "The band gap is indirect, from a point near k = (0, 0.05, 1.43) to Γ. The least direct gap lies at the zone-boundary point k = (0, 0.5, 1). Here k is in the reciprocal axes of the conventional cell."], "on_the_method": {"known_error": "On compounds with a large volume per atom in our tests, it missed measured formation enthalpies by 0.06 eV per atom and volumes by 1.7% on average. Its competing phases and elements may have used any of our builds. Put on one zero, their energies agreed within 0.13 meV per atom in nine of ten, but about one magnetic run in fifty ended in another state."}}, "run_times": {"relaxation_and_ground_state": ["The learned potential PET-MAD, first guess at the structure, which DFT may not use (22 atoms): 13 s on 4 vCPUs (AMD EPYC).", "Our DFT code, r²SCAN+rVV10 single point (22 atoms, 3×3×3 k-mesh, spin-polarised): 9 s on 16 vCPUs (Intel Xeon).", "Our DFT code, r²SCAN+rVV10 single point (22 atoms, 3×3×3 k-mesh): 28 s on 4 vCPUs (Intel Xeon).", "Our DFT code, r²SCAN+rVV10 relaxation, 2 runs (22 atoms): 15 s (3×3×3 k-mesh, 6 steps) and 15 s (54 k-points, 2 steps) on 16 vCPUs (Intel Xeon).", "Our DFT code, r²SCAN+rVV10 single point with band energies, 3 runs (22 atoms, 3×3×3 k-mesh): from 13 s (bands at 27 k-points) to 32 s (bands at 24 k-points) on 16 vCPUs (Intel Xeon), summing to 59 s.", "Our DFT code, r²SCAN+rVV10+SOC single point with band energies, 2 runs (22 atoms, 3×3×3 k-mesh): 26 s (bands at 10 k-points) and 46 s (with a search for the band edges over many further k-points) on 16 vCPUs (Intel Xeon).", "Together these used 48 vCPU-minutes."]}}